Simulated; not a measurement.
{"formula": "BaAgScS3", "space_group": "Pnma", "property": "point defect", "of": {"defect": "Ba on Sc's site"}, "method": {"name": "r²SCAN supercell at one k-point, searched from several starting structures in PBEsol, corrected for its size, and set against HSE06's band edges", "program": "VASP 6.6.1, with our DFT code for the band edges and the permittivity, and pydefect 0.10.1 for the correction"}, "notes": ["Charges from +1 to −1 were calculated, in a supercell of 72 atoms whose images lie 10.1 Å apart. There, at one mean-value k-point, away from Γ, VASP relaxed eight defect structures with PBEsol, and then, with r²SCAN, the best at each charge that the defect held. A relaxation stops, often at its first step in the second functional, once it is predicted to gain under 4 meV more in the first or 8 meV in the second, and that gain is counted. One that runs out of steps may have up to 50 meV left. The size correction (after Kumagai and Oba) uses a static permittivity of 13 to 20 by axis.", "Only the nearest neighbours are listed, so longer bonds may be left out.", "The remaining notes are on the crystal's structure and ground state.", "r²SCAN puts Cu's and Ag's filled d levels too high, so such a compound's gap is typically 0.6 to 1.1 eV too narrow, and can close."], "caution": "Some of these results are doubtful; see the notes after them.", "values": {"host_band_gap_eV": 1.88, "stable_charges": [0, -1], "further_charges_may_be_stable": true, "transition_levels": [{"charges": "0/-1", "above_valence_band_eV": null, "below_conduction_band_eV": null}], "formation_energy_with_fermi_level_at_valence_band_top_eV": {"0": null, "-1": 2.36}, "formation_energy_with_fermi_level_in_mid_gap_eV": 1.42, "growth_for_these_energies": {"favours_the_defect": "most", "chemical_potentials_from_elements_at_0_K_eV": {"Ba": -4.89, "Sc": -5.52}, "in_equilibrium_with": ["the phases into which the crystal would decompose, in its place", "solid BaAg₂S₂ from our own calculations", "solid Ba₃Sc₂S₆ from our own calculations", "solid BaAgSc₃S₆ from the Materials Project", "solid Ba₂Ag₈S₇ from the Materials Project"]}, "opposite_growth": {"chemical_potentials_from_elements_at_0_K_eV": {"Ba": -4.56, "Sc": -5.01}, "in_equilibrium_with": ["the phases into which the crystal would decompose, in its place", "elemental Ag", "solid BaAg₂S₂ from our own calculations", "solid Ba₃Sc₂S₆ from our own calculations", "solid BaAgSc₃S₆ from the Materials Project"], "adds_to_formation_energy_eV": 0.17}}, "structure": {"cell": {"a": 13.721, "b": 4.006, "c": 10.132}, "sites": [["Ag", "4c", 0.0047, 0.25, 0.0959], ["Ba", "4c", 0.2651, 0.25, 0.5464], ["Sc", "4c", 0.4837, 0.25, 0.838], ["S", "4c", 0.1073, 0.25, 0.8612], ["S", "4c", 0.136, 0.25, 0.2666], ["S", "4c", 0.4097, 0.25, 0.0684]], "relaxed_in": "r²SCAN", "starting_structure": "a calculated one from the Open Quantum Materials Database"}, "ground_state": {"method": "r²SCAN", "program": "our DFT code", "energy_above_hull_meV_per_atom": 22, "magnetic_order": "none"}, "notes_on_the_results": {"notes": ["Aligned by the mean electrostatic potential, HSE06's valence-band top lies 0.40 eV below r²SCAN's, and its conduction-band bottom 0.23 eV above r²SCAN's, whose gap is 1.26 eV with the supercell's settings. Unless it is said below, a deep level stays put while those edges move, so its depth changes by that edge's shift.", "The level (0/−1) isn't settled: at a charge of 0, the search for a trapped hole found only one that has at most a quarter of its orbital on any one atom, and whose depth this method can't give. It isn't known whether the defect can turn positive.", "At a charge of −1, it has 6 S at 2.92 to 2.99 Å and 2 Ag at 3.17 Å, where Sc had 6 S at 2.55 to 2.69 Å and 2 Ag at 3.17 Å.", "These energies put the crystal 22 meV per atom above its competing phases of other formulas, which is within the functional's error, so it is taken as level with them, which narrows the chemical potentials' range or fixes them.", "These further numbers aren't settled. A state at a charge of 0 isn't counted, since a carrier might trap itself more deeply. If it is counted, then by r²SCAN's own states, at +1, 0 and −1, (0/−1) lies 0.06 eV inside the valence band. A carrier in a wide orbital is counted from its band edge there, and moves with it from r²SCAN to HSE06. The energy of a hole in a wide orbital depends on the cell. At its one k-point, the perfect crystal's highest filled level lies 0.17 eV below the valence-band top. At a charge of 0 the search for a trapped hole found one that is bound by 0.08 eV, but only 13% of it lies on its leading atom. The distortion that traps the hole costs 0.58 eV, so that its light would peak at 1.22 eV.", "These numbers aren't settled, and are only for information. With the Fermi level at the valence-band top, the formation energy came out at 2.33 eV or less at a charge of 0. A bound isn't a run's energy, but that of the next charge with a weakly bound carrier added.", "With the Fermi level at the valence-band top, the formation energy is 2.69 eV at a charge of +1. By these runs that charge is never stable, and in a larger cell the defect may not keep it."], "on_the_method": {"known_error": "This sort of defect wasn't checked systematically, but donors' levels deeper than 0.1 eV were 0.4 eV from measured ones on average, and anion vacancies' 0.6 eV; formation energies were 0.5 eV off for Schottky and Frenkel pairs, nearly all in halides, and a like calculation of neutral oxygen vacancies was 0.8 eV off."}}, "run_times": {"this_property": ["Our DFT code, r²SCAN single point (24 atoms, 20 k-points): 15 s on 4 vCPUs (Intel Xeon).", "Our DFT code, HSE06 single point (24 atoms, 32 k-points): 2.3 min on 32 vCPUs (Intel Xeon).", "Our DFT code, r²SCAN single point with band energies (24 atoms, 63 k-points, bands at 4 k-points): 12 s on 16 vCPUs (Intel Xeon).", "Our DFT code, r²SCAN DFPT Γ-point phonons, permittivity and Born charges with their ground state (24 atoms, 48 k-points, further k-points of its own for the field's response): 4.8 min on 16 vCPUs (Intel Xeon).", "pydefect, finite-size charge corrections, 14 runs: 2 to 4 s each on 4 vCPUs (AMD EPYC), summing to 40 s.", "Its runs, timed or not, include those on the perfect crystal, and any on an element, but not those behind its hull of competing phases."]}}